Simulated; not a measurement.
{"formula": "Sr3Sn2", "space_group": "P4_32_12", "property": "relaxed structure and formation energy", "method": {"name": "r²SCAN", "program": "dft", "known_error": "On alloys and other crystals with few anions or none in our tests, it missed measured formation enthalpies by 0.05 eV per atom and volumes by 1.5% on average. Its competing phases and elements may have used any of our builds. Put on one zero, their energies agreed within 0.13 meV per atom in nine of ten, but about one magnetic run in fifty ended in another state."}, "notes": ["A learned potential took the relaxation's first steps, and DFT finished it. No distortion of lower symmetry was looked for, except any that an order of spins or orbitals brings, so the crystal may be unstable against one.", "The values with spin–orbit coupling rest on a further run, with no atom moved. All the others leave it out.", "The hull is built from a list of measured and predicted phases of these elements, in the same method. Most of those were relaxed by a learned potential and then loosely by DFT, which in a few left the potential's cell as it was.", "A label such as Sr1 counts that element's sites, in the structure's order.", "The formation energy is relative to fcc Sr (ferromagnetic in r²SCAN, unlike the real metal; the moments lower that metal by about 8 meV per Sr atom) and grey Sn.", "Our list of phases has no other structure of this formula, so none was compared."], "caution": "Some of these results are doubtful; see the notes after them.", "values": {"formation_energy_eV_per_atom": -0.742, "energy_above_hull_meV_per_atom": 28, "cohesive_energy_eV_per_atom": 3.12, "band_gap_eV": 0.51, "gap_is_direct": false, "least_direct_gap_eV": 0.75, "density_g_per_cm3": 4.7, "volume_Å3_per_atom": 35.33, "magnetic_order": "none", "formation_energy_with_spin_orbit_eV_per_atom": -0.744, "band_gap_with_spin_orbit_eV": 0.46, "least_direct_gap_with_spin_orbit_eV": 0.72, "dimensions_of_bonding": 3, "is_polar": false, "nearest_neighbours_Å": {"Sn–Sn": 2.99, "Sr–Sn": 3.38}, "neighbours": {"Sr1": "6 Sn (2 at 3.47, 2 at 3.62 and 2 at 3.69 Å) and 6 Sr (2 at 3.57, 2 at 4.02 and 2 at 4.20 Å)", "Sr2": "6 Sn at 3.38 to 3.87 Å and 5 Sr at 3.57 to 4.20 Å", "Sn": "1 Sn at 2.99 Å and 9 Sr at 3.38 to 3.87 Å"}, "lowest_mixture_of_other_formulas": [{"formula": "Sr2Sn", "space_group": "Pnma", "share_of_atoms": 0.6, "formation_energy_eV_per_atom": -0.753, "structure_is_from": "the Materials Project"}, {"formula": "SrSn", "space_group": "Cmcm", "share_of_atoms": 0.4, "formation_energy_eV_per_atom": -0.795, "structure_is_from": "the Materials Project"}], "energy_above_that_mixture_meV_per_atom": 28}, "structure": {"cell": {"a": 6.43, "c": 17.091}, "sites": [["Sr", "4a", 0.1727, 0.1727, 0], ["Sr", "8b", 0.0903, 0.3449, 0.3879], ["Sn", "8b", 0.0915, 0.179, 0.7995]], "relaxed_in": "r²SCAN", "before_relaxation": {"source": "a guess, made by putting other elements into another crystal's structure, and relaxing or resizing it with learned potentials", "space_group": "P4_32_12", "cell": {"a": 6.413, "c": 17.05}, "sites": [["Sr", "4a", 0.1687, 0.1687, 0], ["Sr", "8b", 0.0894, 0.3443, 0.3886], ["Sn", "8b", 0.0931, 0.179, 0.7993]]}}, "notes_on_the_results": {"notes": ["With a gap as narrow as this crystal's, r²SCAN can put the wrong valley lowest, as it does in Ge.", "The relaxed crystal is itself among the listed phases, one built by analogy with a form of Ba₃Sn₂.", "No moments survive from a start with parallel spins.", "The band gap is indirect, from a point near k = (0.33, 0.33, 0) to a point near k = (0.17, 0, 0). The least direct gap lies at a point near k = (0.21, 0, 0). Here k is in the reciprocal axes of the conventional cell.", "At its size, the gap in r²SCAN is typically 20 to 40% too narrow, by our tests, and can be under half the real one."]}, "run_times": {"relaxation_and_ground_state": ["The learned potential PET-MAD, first guess at the structure, which DFT may not use (20 atoms): 9 s on 4 vCPUs (Intel Xeon).", "r²SCAN single point, 2 runs (20 atoms, 16 k-points): 23 s and 53 s (spin-polarised) on 4 vCPUs (Intel Xeon).", "r²SCAN relaxation, 2 runs (20 atoms): 17 s (32 k-points, 7 steps) and 47 s (64 k-points, 2 steps) on 16 vCPUs.", "r²SCAN single point with band energies, 3 runs (20 atoms, 32 k-points): from 14 s (bands at 21 k-points) to 25 s (bands at 44 k-points) on 16 vCPUs (AMD EPYC), summing to 54 s.", "r²SCAN+SOC single point with band energies (20 atoms, 16 k-points, bands at 13 k-points): 33 s on 16 vCPUs (AMD EPYC).", "Together these used 46 vCPU-minutes."]}}